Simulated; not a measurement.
{"formula": "C22H28CoN2O10", "space_group": "P-1", "property": "band gap", "method": {"name": "HSE06, without phonons or spin–orbit coupling", "program": "dft", "known_error": "In our tests on 44 magnetic insulators of 3d metals, HSE06 missed the measured gap, mostly an edge of absorption, by 0.7 eV on average, and was usually too wide."}, "notes": ["The least direct gap is taken within one spin.", "Excitations within a partly filled d shell can absorb light far below this gap.", "Coordinates of k are in the reciprocal axes of the conventional cell.", "The remaining notes are on the crystal's structure and ground state.", "r²SCAN+rVV10 can choose the wrong magnetic order, or give one to a crystal that really has none."], "caution": "The crystal's structure or ground state is in some doubt; see the notes after the results.", "values": {"band_gap_eV": 3.18, "gap_type": "between opposite spins", "valence_top_at": "Γ", "conduction_bottom_at": "zone-boundary point k = (0, 0.5, 0)", "least_direct_gap_eV": 3.22, "least_direct_gap_at": "zone-boundary point k = (0, 0.5, 0)"}, "structure": {"cell": {"a": 6.943, "b": 8.822, "c": 10.619, "alpha": 75.82, "beta": 73.65, "gamma": 68.79}, "sites": [["N", "2i", 0.1025, 0.2202, 0.9336], ["H", "2i", 0.022, 0.9173, 0.3833], ["H", "2i", 0.1295, 0.2622, 0.4268], ["H", "2i", 0.1253, 0.7272, 0.7013], ["H", "2i", 0.1714, 0.7335, 0.2104], ["H", "2i", 0.196, -0.0178, 0.54], ["H", "2i", 0.1892, 0.9422, 0.7608], ["H", "2i", 0.2771, 0.4914, 0.3809], ["H", "2i", 0.3376, 0.5785, 0.8697], ["H", "2i", 0.3443, 0.9464, 0.3196], ["H", "2i", 0.3664, 0.9013, 0.8401], ["H", "2i", 0.3896, 0.2532, 0.5836], ["H", "2i", 0.4447, 0.3248, 0.0386], ["H", "2i", 0.4146, 0.6531, 0.5121], ["H", "2i", 0.5101, 0.3393, 0.6633], ["Co", "1a", 0, 0, 0], ["C", "2i", 0.0431, 0.3555, 0.8407], ["C", "2i", 0.0623, 0.6262, 0.718], ["C", "2i", 0.0805, 0.3673, 0.3515], ["C", "2i", 0.1061, 0.6336, 0.2309], ["C", "2i", 0.1279, 0.4883, 0.8149], ["C", "2i", 0.1646, 0.498, 0.3251], ["C", "2i", 0.2415, 0.2149, 0.9998], ["C", "2i", 0.2755, 0.4768, 0.8875], ["C", "2i", 0.293, 0.066, 0.1038], ["C", "2i", 0.3332, 0.3395, 0.9796], ["C", "2i", 0.4628, 0.727, 0.4178], ["O", "2i", 0.1287, 0.0413, 0.6164], ["O", "2i", 0.2139, 0.955, 0.1118], ["O", "2i", 0.2304, 0.8856, 0.8471], ["O", "2i", 0.2969, 0.8794, 0.4054], ["O", "2i", 0.4076, 0.059, 0.1793]], "relaxed_in": "r²SCAN+rVV10", "starting_structure": "a measured one from the Crystallography Open Database"}, "ground_state": {"method": "r²SCAN+rVV10", "program": "dft", "energy_above_hull_meV_per_atom": 142, "band_gap_eV": 1.45, "magnetic_order": "ferromagnetic", "kind_of_order_is_decided_in_this_method": false}, "notes_on_the_results": {"notes": ["The valence top is in the minority spin, and the conduction bottom in the other.", "The remaining notes are on the crystal's structure and ground state.", "Its volume ends 8% smaller than in the measured structure from which it began. The calculation leaves out thermal and zero-point expansion.", "The magnetic order is undecided, since the lowest states are too close to rank with confidence."]}, "run_times": {"this_property": ["HSE06 single point with band energies (63 atoms, 12 k-points, bands at 6 k-points, spin-polarised): 3.0 min on 16 vCPUs (Intel Xeon)."]}}